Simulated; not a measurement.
{"formula": "AgPdTi2F11", "space_group": "C2/m", "property": "refractive index and optical absorption", "method": {"name": "r²SCAN by independent particles, moved to HSE06's gap, without excitons, local fields, phonons or spin–orbit coupling", "program": "dft", "known_error": "We have no test on magnets, and in our tests on 54 other crystals with direct gaps over 1.2 eV, it missed the refractive index measured below the gap by 3% on average."}, "notes": ["The onsets share the error of HSE06's gap. In our one test on a magnet of a 4d or 5d metal HSE06's gap was about 2 eV wider than the measured one, and in 44 magnetic insulators of 3d metals it missed by 0.7 eV on average.", "The remaining notes are on the crystal's structure and ground state.", "r²SCAN can choose the wrong magnetic order, or give one to a crystal that really has none."], "caution": "Some of these results are doubtful; see the notes after them.", "values": {"refractive_index_at_long_wavelengths": 1.72, "electronic_permittivity": 2.95, "refractive_index_at_589_nm": 1.77, "refractive_index_at_589_nm_by_polarisation": {"at 3° from c": 1.68, "along b": 1.78, "nearly perpendicular to the bc plane": 1.85}, "birefringence_at_long_wavelengths": 0.12, "birefringence_at_589_nm": 0.168, "abbe_number": 13, "onset_of_direct_absorption_at_1_per_μm_eV": 2.89, "onset_above_band_gap_eV": 0.01, "onset_of_direct_absorption_at_10_per_μm_eV": 4.21, "direct_absorption_at_589_nm_per_μm": 0, "efficiency_of_an_ideal_solar_cell_0.5_μm_thick_by_direct_absorption_percent": 4.4}, "structure": {"cell": {"a": 9.153, "b": 6.783, "c": 7.443, "beta": 116.29}, "sites": [["Ag", "2a", 0, 0, 0], ["Pd", "2c", 0, 0, 0.5], ["Ti", "4i", 0.493, 0, 0.7641], ["F", "2d", 0, 0.5, 0.5], ["F", "4g", 0, 0.3392, 0], ["F", "4i", 0.2651, 0, 0.6575], ["F", "4i", 0.288, 0, 0.1107], ["F", "8j", 0.0178, 0.2236, 0.3043]], "relaxed_in": "r²SCAN", "starting_structure": "a calculated one from the Open Quantum Materials Database"}, "ground_state": {"method": "r²SCAN", "program": "dft", "energy_above_hull_meV_per_atom": 31, "magnetic_order": "antiferromagnetic"}, "notes_on_the_results": {"notes": ["Every transition is moved up by 1.64 eV, which makes the least direct gap 2.89 eV, as in HSE06. That is also its band gap, to within 0.02 eV.", "The transition across r²SCAN's least direct gap is weak: its Kane energy 2|p|²/m is 0.04 eV, as a mean over polarisations. No transition at that point up to 3.0 eV higher has a mean Kane energy of 1 eV.", "Some polarisation reaches 1 per μm at 2.89 eV, and at 3.06 eV all of them do, a spread of 0.17 eV. The first polarisation lies perpendicular to the bc plane and the last at 34° from c, 89° apart.", "Up to 10 eV, the mean ε₂, smoothed, has 7 peaks, of which the lowest in energy and the most prominent are 0.70 at 3.0 eV, 1.8 at 4.9 eV, 1.8 at 6.7 eV and 5.1 at 7.8 eV.", "Sunlight (AM1.5G) offers 2.6 mA/cm² above the band gap of 2.88 eV, of which a film 500 nm thick on a mirror, with no reflection at its front, absorbs 1.9. With only the radiative loss of a perfect absorber with that gap, a film's efficiency would be 4.4%. That is as uncertain as the absorption near the edge.", "The shift exceeds the gap that it corrects, so the strength of the absorption near the edge is uncertain. Where that absorption is strong, the index is uncertain too, even at long wavelengths. In a magnet one shift for all transitions is crude, and those within an ion's own shell, which colour many such crystals, are missing.", "The remaining notes are on the crystal's structure and ground state.", "Without a U, the gap in r²SCAN of a compound with moments on an open d shell can be several times too narrow."]}, "run_times": {"this_property": ["HSE06 single point with band energies (30 atoms, 20 k-points, bands at 10 k-points, spin-polarised): 2.3 min on 16 vCPUs (AMD EPYC).", "r²SCAN single point with independent-particle optics, 2 runs (30 atoms, 96 k-points, spin-polarised): 93 s (1 k-point for the optics, 69 empty bands) and 4.1 h (119 empty bands) on 16 vCPUs (AMD EPYC).", "Together these used 67 vCPU-hours."]}}